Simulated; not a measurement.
{"formula": "V3IBr7", "space_group": "Cm", "property": "refractive index and optical absorption", "method": {"name": "r²SCAN+U+rVV10 by independent particles, moved to HSE06's gap, without excitons, local fields, phonons or spin–orbit coupling", "program": "dft", "known_error": "We have no test on magnets, and in our tests on 54 other crystals with direct gaps over 1.2 eV, it missed the refractive index measured below the gap by 3% on average."}, "notes": ["HSE06 can hold up moments and open a false gap in a compound that is really a metal, as many with one d electron or a mixed valence are.", "The onsets share the error of HSE06's gap. In our tests on 44 magnetic insulators of 3d metals, HSE06 missed the measured gap, mostly an edge of absorption, by 0.7 eV on average, and was usually too wide.", "Coordinates of k are in the reciprocal axes of the conventional cell.", "The remaining notes are on the crystal's structure and ground state.", "In our tests on five chlorides and bromides, the gap in r²SCAN with a U was up to 1.5 eV too narrow.", "r²SCAN+U+rVV10 can choose the wrong magnetic order, or give one to a crystal that really has none.", "With a U, an order of the d orbitals can distort a crystal far more than it really does."], "caution": "Some of these results are doubtful; see the notes after them.", "values": {"refractive_index_at_long_wavelengths": 2.4, "electronic_permittivity": 5.76, "refractive_index_at_589_nm": 2.14, "refractive_index_at_589_nm_by_polarisation": {"at 26° from a": 2.03, "along b": 2.1, "at 26° from c": 2.27}, "birefringence_at_long_wavelengths": 0.511, "birefringence_at_589_nm": 0.235, "abbe_number": null, "onset_of_direct_absorption_at_1_per_μm_eV": 1.24, "onset_above_band_gap_eV": 0.02, "onset_of_direct_absorption_at_10_per_μm_eV": 1.24, "direct_absorption_at_589_nm_per_μm": 0, "efficiency_of_an_ideal_solar_cell_0.5_μm_thick_by_direct_absorption_percent": 25.7}, "structure": {"cell": {"a": 13.127, "b": 7.546, "c": 6.239, "beta": 90.1}, "sites": [["V", "2a", 0, 0, 0], ["V", "4b", 0.2472, 0.2473, 0.9976], ["I", "2a", 0.8311, 0, 0.7225], ["Br", "2a", 0.1662, 0, 0.2445], ["Br", "2a", 0.3234, 0, 0.7713], ["Br", "2a", 0.6707, 0, 0.2186], ["Br", "4b", 0.089, 0.243, 0.7716], ["Br", "4b", 0.407, 0.2538, 0.2205]], "relaxed_in": "r²SCAN+U+rVV10 (U = 1 eV on V)", "starting_structure": "a guess, made by putting other elements into another crystal's structure, and relaxing or resizing it with learned potentials"}, "ground_state": {"method": "r²SCAN+U+rVV10", "program": "dft", "energy_above_hull_meV_per_atom": 21, "magnetic_order": "ferromagnetic"}, "notes_on_the_results": {"notes": ["Every transition is moved up by 0.94 eV, which makes the least direct gap 1.24 eV, as in HSE06. The band gap in HSE06 is 1.21 eV, and without phonons nothing is absorbed between the two.", "The transition across r²SCAN+U+rVV10's least direct gap, at a point near k = (0.48, 0.48, 0.33), is weak: its Kane energy 2|p|²/m is 0.10 eV, as a mean over polarisations. No transition at that point up to 3.0 eV higher has a mean Kane energy of 1 eV. But absorption is strong just above that gap, so the transition across the least direct gap doesn't describe the edge.", "Some polarisation reaches 1 per μm at 1.24 eV, and at 1.55 eV all of them do, a spread of 0.31 eV. The first polarisation lies perpendicular to the bc plane and the last at 18° from c, 75° apart.", "Up to 8 eV, the mean ε₂, smoothed by 0.1 eV, has peaks of 7.7 at 1.3 eV, 2.1 at 2.9 eV, 4.4 at 5.6 eV and 4.1 at 6.6 eV.", "The mean index rises by 0.4354 from 656 to 486 nm, for an Abbe number of 2.6, which doesn't count, since the crystal absorbs at or near those wavelengths.", "Sunlight (AM1.5G) offers 39.4 mA/cm² above the band gap of 1.21 eV, of which a film 500 nm thick on a mirror, with no reflection at its front, absorbs 30.7. With only the radiative loss of a perfect absorber with that gap, a film's efficiency would be 25.7%. That is as uncertain as the absorption near the edge.", "The shift exceeds the gap that it corrects, so the strength of the absorption near the edge is uncertain. Where that absorption is strong, the index is uncertain too, even at long wavelengths. In a magnet one shift for all transitions is crude, and those within an ion's own shell, which colour many such crystals, are missing. Local fields would lower the index and the absorption most for light polarised perpendicular to its layers. In our tests on four layered semiconductors, that index less the one within the layers was 0.2 to 0.6 too high, so a large birefringence may be half the real one, and a small one many times too small or of the wrong sign. If p, d or f levels of I form a band edge, spin–orbit coupling mixes them, which can brighten a weak or forbidden transition, though not one that parity forbids, and can shrink the spread between polarisations.", "The remaining notes are on the crystal's structure and ground state.", "The crystal's relaxation began in space group P3m1 with 11 atoms in the primitive cell, and didn't keep that symmetry."]}, "run_times": {"this_property": ["HSE06 single point with band energies (11 atoms, 36 k-points, bands at 11 k-points, spin-polarised): 2.4 min on 16 vCPUs (Intel Xeon).", "r²SCAN+U+rVV10 single point with independent-particle optics (11 atoms, 150 k-points, 127 bands, k·p interpolation between the k-points, spin-polarised): 2.5 min on 16 vCPUs (Intel Xeon).", "r²SCAN+U+rVV10 single point with independent-particle optics (11 atoms, 150 k-points, 1 k-point for the optics, 30 empty bands, spin-polarised): 3.1 min on 16 vCPUs (Intel Xeon).", "Together these used 2.1 vCPU-hours."]}}